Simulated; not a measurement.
{"material": "amorphous Al₀.₆B₀.₄O₁.₀₉N₀.₂₇ on 4H-SiC", "family": "amorphous insulators on GaN and silicon carbide", "design": {"channel": "4H-SiC", "host": "Al", "guest": "B", "share": 0.4, "nitrogen": 0.2}, "what": "one cell of amorphous Al₀.₆B₀.₄O₁.₀₉N₀.₂₇", "formula": "Al33B22N15O60", "method": "Quenched from the melt with the learned potential PET-MAD, which also gave the vibrations, and relaxed with its cell in r²SCAN (our DFT code). The gap with vibrations is from one snapshot, so its difference from the gap at rest is noisy. A gap is at Γ. It passes over one filled level for every 20 anions, and up to as many empty ones that are spread over fewer than ten atoms. The optical permittivity is from r²SCAN in VASP.", "check_against_measurements": {"summary": "Barriers for holes were compared with 18 photoemission values from three groups, mostly of simple oxides on GaN. A change of insulator within one group's values was 0.63 eV off, against 1.03 eV for predicting no change, but among the metal oxides alone it was hardly better than predicting no change. Barriers for electrons failed the same check (1.6 eV off, no better than no change), and oxynitrides, the interface's own dipole and the other properties are unchecked.", "properties": {"barrier for holes": {"bar": "missed, with an error in a change of 0.63 eV, where 0.5 was allowed and predicting no change gives 1.03", "least_change_taken_as_resolved": "0.65 eV"}}, "failed": {"barrier for electrons": "an error in a change of 1.63 eV, against a bar of 0.50 and 1.60 for predicting no change"}}, "known_limit": "Against 12 measured cases on GaN and SiC, ten of this method's conduction edges were within about 0.8 eV, as often high as low. MgO's was about 3 eV too low, and that of an oxide of Al and Ti 1.5 eV too high. So a change in the barrier for electrons between insulators was no better than predicting none.", "caveats": ["By our own rule, a cell is partly crystallised if its cations' strongest Bragg peak is over half a perfect crystal's. Glassy ones have 0.15 to 0.4 of it, and some lie between.", "The hybrid's gaps of these glasses can miss those of real films by about 2 eV either way. Silica's is 9.9 eV against a measured 8.9 (Afanas'ev and Stesmans, 2000), and MgO's barriers on GaN are 2.3 eV for holes and 0.1 for electrons, against a measured 1.2 and 2.8 (Supardan and colleagues, 2019)."], "quench_ps": 14.1, "partly_crystallised": false, "density_g_cm3": 2.506, "optical_permittivity_zz": 2.711, "gap_ev": {"r2scan": 4.036, "hse06": 5.023, "dielectric_dependent_pbe0": 6.858, "dielectric_dependent_pbe0_with_vibrations": 6.829}, "cations": {"Al": {"anions_around": 4.212, "median_bond_angstrom": 1.814}, "B": {"anions_around": 3.091, "median_bond_angstrom": 1.424}}, "largest_force_left_ev_angstrom": 0.03, "structure_from_learned_potential": {"lattice_angstrom": [[11.582, 0.0, 0.0], [0.0, 11.582, 0.0], [0.0, 0.0, 11.582]], "sites_fractional": [["B", 0.4934, 0.5754, 0.5403], ["O", 0.6852, 0.659, 0.7654], ["O", 0.5963, 0.439, 0.7496], ["Al", 0.0441, 0.7616, 0.7528], ["Al", 0.91, 0.9279, 0.9208], ["Al", 0.71, 0.8277, 0.0525], ["O", 0.1242, 0.7745, 0.0644], ["O", 0.5553, 0.0646, 0.2001], ["B", 0.2722, 0.3566, 0.9269], ["O", 0.8194, 0.4983, 0.1142], ["O", 0.0171, 0.1562, 0.8695], ["Al", 0.0996, 0.9167, 0.0953], ["N", 0.9998, 0.3682, 0.9313], ["N", 0.7741, 0.8459, 0.9063], ["B", 0.623, 0.9757, 0.1527], ["O", 0.9217, 0.0477, 0.3099], ["O", 0.3242, 0.7786, 0.5064], ["N", 0.8734, 0.6033, 0.9348], ["Al", 0.548, 0.9491, 0.6391], ["O", 0.6009, 0.2582, 0.8466], ["N", 0.2641, 0.6564, 0.9545], ["N", 0.3665, 0.5505, 0.5161], ["B", 0.6177, 0.329, 0.7572], ["N", 0.2437, 0.0792, 0.6096], ["B", 0.0371, 0.2798, 0.8617], ["B", 0.0199, 0.5445, 0.4284], ["O", 0.1286, 0.5102, 0.4147], ["Al", 0.638, 0.3464, 0.5175], ["O", 0.8349, 0.8603, 0.4404], ["O", 0.1454, 0.1603, 0.2991], ["Al", 0.2844, 0.1894, 0.2707], ["O", 0.0819, 0.3118, 0.745], ["Al", 0.8047, 0.7015, 0.8423], ["Al", 0.8779, 0.7345, 0.3824], ["B", 0.29, 0.483, 0.5689], ["B", 0.0704, 0.7382, 0.5131], ["N", 0.4259, 0.5598, 0.1561], ["Al", 0.4784, 0.1597, 0.1068], ["Al", 0.1685, 0.4291, 0.2919], ["O", 0.3278, 0.7039, 0.2799], ["B", 0.1198, 0.5085, 0.1317], ["Al", 0.3937, 0.5777, 0.0022], ["Al", 0.8271, 0.0052, 0.4309], ["O", 0.6375, 0.4832, 0.2837], ["B", 0.8193, 0.59, 0.0394], ["O", 0.2979, 0.3428, 0.2691], ["O", 0.0431, 0.8839, 0.851], ["O", 0.4238, 0.8894, 0.6915], ["Al", 0.3443, 0.0454, 0.491], ["O", 0.2655, 0.9481, 0.4082], ["O", 0.3878, 0.1358, 0.3711], ["N", 0.9775, 0.6499, 0.4921], ["O", 0.2361, 0.2482, 0.9428], ["B", 0.6478, 0.7042, 0.6506], ["N", 0.632, 0.0441, 0.743], ["Al", 0.6664, 0.5694, 0.4333], ["B", 0.8759, 0.4021, 0.4523], ["Al", 0.7302, 0.5752, 0.2106], ["B", 0.9499, 0.1141, 0.7641], ["Al", 0.6174, 0.3388, 0.2573], ["Al", 0.2926, 0.1128, 0.981], ["Al", 0.3813, 0.4093, 0.1554], ["O", 0.7621, 0.649, 0.3364], ["O", 0.9112, 0.483, 0.6832], ["B", 0.1636, 0.6755, 0.0245], ["Al", 0.8734, 0.6134, 0.6168], ["O", 0.7418, 0.2455, 0.2439], ["O", 0.0859, 0.5749, 0.0349], ["O", 0.743, 0.6812, 0.0923], ["N", 0.6038, 0.2493, 0.3962], ["O", 0.5665, 0.4761, 0.5226], ["Al", 0.5386, 0.0994, 0.3815], ["O", 0.5781, 0.8782, 0.1074], ["O", 0.2638, 0.0607, 0.822], ["O", 0.8835, 0.2077, 0.7165], ["B", 0.1198, 0.0606, 0.598], ["Al", 0.074, 0.0438, 0.3495], ["Al", 0.5236, 0.131, 0.8232], ["B", 0.3236, 0.6102, 0.2076], ["O", 0.7, 0.0716, 0.3596], ["O", 0.899, 0.7253, 0.7237], ["O", 0.0994, 0.6339, 0.8214], ["O", 0.0993, 0.7807, 0.6174], ["B", 0.3082, 0.0958, 0.7154], ["O", 0.8685, 0.022, 0.8028], ["O", 0.7433, 0.9792, 0.135], ["Al", 0.7424, 0.1436, 0.6725], ["O", 0.0603, 0.0419, 0.5003], ["Al", 0.1206, 0.0242, 0.851], ["O", 0.7604, 0.4261, 0.4685], ["O", 0.5311, 0.6512, 0.4341], ["B", 0.7005, 0.1892, 0.3364], ["O", 0.2829, 0.6829, 0.7425], ["O", 0.9146, 0.1921, 0.1002], ["O", 0.6633, 0.276, 0.6505], ["B", 0.1867, 0.3816, 0.7296], ["O", 0.4559, 0.1124, 0.9622], ["Al", 0.8776, 0.0642, 0.1616], ["O", 0.4153, 0.1431, 0.7168], ["N", 0.219, 0.4123, 0.6211], ["Al", 0.0074, 0.5276, 0.9063], ["O", 0.2402, 0.418, 0.8302], ["N", 0.1298, 0.7889, 0.4153], ["Al", 0.5565, 0.5765, 0.7827], ["O", 0.0532, 0.0598, 0.7041], ["O", 0.9306, 0.4792, 0.382], ["N", 0.2163, 0.5487, 0.1936], ["O", 0.331, 0.1413, 0.1333], ["O", 0.9529, 0.9601, 0.0626], ["N", 0.5179, 0.6554, 0.6449], ["O", 0.5062, 0.3038, 0.1567], ["O", 0.3434, 0.4136, 0.0035], ["O", 0.1732, 0.0136, 0.0026], ["Al", 0.9691, 0.3266, 0.0844], ["Al", 0.9498, 0.3407, 0.657], ["O", 0.1054, 0.9179, 0.2497], ["Al", 0.383, 0.752, 0.6554], ["Al", 0.3827, 0.6699, 0.4106], ["O", 0.5075, 0.6016, 0.9155], ["Al", 0.7327, 0.9269, 0.7691], ["O", 0.978, 0.7561, 0.2705], ["O", 0.501, 0.0127, 0.5044], ["O", 0.7925, 0.0632, 0.5626], ["B", 0.0717, 0.8136, 0.3075], ["O", 0.7283, 0.6473, 0.5656], ["O", 0.6612, 0.8345, 0.6589], ["B", 0.2265, 0.6538, 0.8383], ["N", 0.0644, 0.407, 0.1741], ["B", 0.2399, 0.8418, 0.4439], ["O", 0.9298, 0.3171, 0.5108]]}, "structure_after_r2scan": {"lattice_angstrom": [[11.592, 0.09, -0.014], [0.09, 11.232, -0.267], [-0.014, -0.267, 11.705]], "sites_fractional": [["B", 0.4978, 0.5686, 0.5364], ["O", 0.6889, 0.6431, 0.7562], ["O", 0.5337, 0.4346, 0.7426], ["Al", 0.0438, 0.7613, 0.7525], ["Al", 0.9049, 0.9319, 0.9277], ["Al", 0.7084, 0.8238, 0.0512], ["O", 0.1377, 0.7886, 0.075], ["O", 0.5423, 0.0571, 0.2051], ["B", 0.2843, 0.3588, 0.9222], ["O", 0.8333, 0.4895, 0.105], ["O", 0.0156, 0.1585, 0.8693], ["Al", 0.0915, 0.9319, 0.1043], ["N", 0.0025, 0.3767, 0.9301], ["N", 0.7693, 0.8452, 0.9077], ["B", 0.6146, 0.9686, 0.1554], ["O", 0.908, 0.0659, 0.3148], ["O", 0.319, 0.7727, 0.512], ["N", 0.8799, 0.6066, 0.9338], ["Al", 0.5474, 0.9503, 0.6404], ["O", 0.5925, 0.2683, 0.8478], ["N", 0.2726, 0.664, 0.9547], ["N", 0.3718, 0.5388, 0.5124], ["B", 0.5904, 0.3339, 0.7549], ["N", 0.239, 0.0777, 0.6169], ["B", 0.0395, 0.2837, 0.8608], ["B", 0.0248, 0.5399, 0.4253], ["O", 0.1355, 0.514, 0.4054], ["Al", 0.6459, 0.335, 0.5145], ["O", 0.8434, 0.8634, 0.4511], ["O", 0.1415, 0.1776, 0.3073], ["Al", 0.2826, 0.1889, 0.2737], ["O", 0.0863, 0.3097, 0.7449], ["Al", 0.804, 0.6952, 0.8377], ["Al", 0.8807, 0.7337, 0.3829], ["B", 0.2953, 0.4744, 0.5681], ["B", 0.0703, 0.7411, 0.5134], ["N", 0.4425, 0.5697, 0.1519], ["Al", 0.4717, 0.1522, 0.1092], ["Al", 0.174, 0.4285, 0.2818], ["O", 0.3314, 0.707, 0.2861], ["B", 0.1309, 0.5143, 0.1267], ["Al", 0.4083, 0.5872, 0.9998], ["Al", 0.8213, 0.0091, 0.4326], ["O", 0.6522, 0.4696, 0.2776], ["B", 0.8273, 0.5878, 0.0355], ["O", 0.3057, 0.343, 0.2626], ["O", 0.038, 0.8832, 0.8578], ["O", 0.4255, 0.8933, 0.6957], ["Al", 0.3393, 0.05, 0.4965], ["O", 0.2754, 0.9436, 0.4085], ["O", 0.3812, 0.1385, 0.3782], ["N", 0.9793, 0.6491, 0.4896], ["O", 0.2439, 0.2521, 0.9463], ["B", 0.6495, 0.6991, 0.6461], ["N", 0.6315, 0.0482, 0.7458], ["Al", 0.6703, 0.5627, 0.4261], ["B", 0.887, 0.3851, 0.4522], ["Al", 0.7363, 0.5673, 0.2052], ["B", 0.9468, 0.1119, 0.7657], ["Al", 0.6188, 0.3229, 0.253], ["Al", 0.2891, 0.1098, 0.983], ["Al", 0.3811, 0.418, 0.1494], ["O", 0.7667, 0.6445, 0.3332], ["O", 0.9118, 0.4814, 0.676], ["B", 0.1741, 0.6869, 0.0266], ["Al", 0.8753, 0.6123, 0.6108], ["O", 0.7349, 0.2066, 0.2358], ["O", 0.0959, 0.5863, 0.0358], ["O", 0.7476, 0.6747, 0.0927], ["N", 0.6039, 0.2387, 0.3894], ["O", 0.5773, 0.4705, 0.5164], ["Al", 0.5281, 0.0888, 0.3833], ["O", 0.5749, 0.8642, 0.1114], ["O", 0.2594, 0.0506, 0.826], ["O", 0.882, 0.2091, 0.7201], ["B", 0.1159, 0.0604, 0.6019], ["Al", 0.0593, 0.0665, 0.3545], ["Al", 0.5184, 0.1347, 0.8292], ["B", 0.338, 0.6161, 0.2047], ["O", 0.6859, 0.0437, 0.3577], ["O", 0.8987, 0.7249, 0.7236], ["O", 0.1068, 0.6367, 0.8219], ["O", 0.0995, 0.7805, 0.62], ["B", 0.3033, 0.0904, 0.7229], ["O", 0.8644, 0.0212, 0.8054], ["O", 0.7333, 0.9809, 0.1312], ["Al", 0.7377, 0.1508, 0.6792], ["O", 0.0582, 0.0516, 0.502], ["Al", 0.1155, 0.0236, 0.8561], ["O", 0.77, 0.4054, 0.4637], ["O", 0.5317, 0.6436, 0.4301], ["B", 0.6911, 0.1626, 0.3327], ["O", 0.2919, 0.6797, 0.7448], ["O", 0.9047, 0.2131, 0.0998], ["O", 0.6552, 0.2842, 0.6556], ["B", 0.192, 0.3783, 0.727], ["O", 0.4543, 0.1062, 0.9644], ["Al", 0.855, 0.0923, 0.1678], ["O", 0.4067, 0.1455, 0.7286], ["N", 0.2207, 0.4079, 0.6188], ["Al", 0.0192, 0.5356, 0.9074], ["O", 0.2498, 0.4153, 0.8253], ["N", 0.1269, 0.795, 0.4189], ["Al", 0.5482, 0.5826, 0.7776], ["O", 0.0476, 0.0507, 0.7048], ["O", 0.9392, 0.4643, 0.3844], ["N", 0.2374, 0.5412, 0.1827], ["O", 0.326, 0.1323, 0.1362], ["O", 0.9442, 0.9718, 0.0689], ["N", 0.5207, 0.657, 0.6386], ["O", 0.5069, 0.3001, 0.153], ["O", 0.3605, 0.4195, 0.9935], ["O", 0.1632, 0.0228, 0.0068], ["Al", 0.9556, 0.3521, 0.0814], ["Al", 0.9554, 0.3346, 0.6556], ["O", 0.096, 0.9319, 0.2597], ["Al", 0.3826, 0.753, 0.6552], ["Al", 0.3824, 0.6628, 0.4131], ["O", 0.5185, 0.624, 0.9141], ["Al", 0.7296, 0.9268, 0.7758], ["O", 0.9781, 0.7592, 0.2726], ["O", 0.496, 0.0148, 0.5109], ["O", 0.7787, 0.0908, 0.5515], ["B", 0.0685, 0.8226, 0.3129], ["O", 0.7311, 0.6442, 0.5581], ["O", 0.6628, 0.832, 0.6627], ["B", 0.2349, 0.6569, 0.8398], ["N", 0.0687, 0.4183, 0.1668], ["B", 0.24, 0.8412, 0.4462], ["O", 0.9454, 0.3027, 0.5103]]}, "run_times": ["r²SCAN and HSE06 on the channel's crystal in our DFT code (8 atoms): 8 s on 16 vCPUs (Intel Xeon).", "melt, quench and vibrations of the glass with PET-MAD, 6 runs (130 atoms): 1,960 to 3,435 s each on 4 vCPUs (AMD EPYC).", "r²SCAN relaxation of the glass in our DFT code, 6 runs (130 atoms): 309 to 910 s each on 16 vCPUs (Intel Xeon).", "levels of the glass in our DFT code, once with HSE06 and twice with dielectric-dependent PBE0, 6 runs (130 atoms): 255 to 357 s each on 16 vCPUs (Intel Xeon).", "melt and quench of the insulator on the channel with PET-MAD, 10 runs (302 atoms): 657 to 2,088 s each on 16 vCPUs (AMD EPYC, Intel Xeon).", "r²SCAN relaxation of the stack in our DFT code, 10 runs (398 atoms): 173 to 529 s each on 16 vCPUs (Intel Xeon)."]}